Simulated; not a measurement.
{"formula": "Ba3Hf2ZrO9", "space_group": "P-3m1", "property": "electronic permittivity and Born charges", "method": {"name": "HSE06 perturbation theory, with the ions held, on the structure from r²SCAN", "program": "dft", "known_error": "In our tests of HSE06 on 19 crystals without moments, the electronic permittivity was typically 2% from the measured one, and at worst 35% too low."}, "notes": ["The indices and the reflectance, at normal incidence, hold well below the gap and above the vibrations, and the polarisability is by Clausius and Mossotti's relation.", "Tensors have x along a and y in the plane of a and b, and a Born tensor is that of the atom at its site's listed position, with a row for each direction of the field. An element's sites are numbered in the structure's order.", "The structure's stability wasn't tested in HSE06.", "The values leave out spin–orbit coupling.", "The remaining notes are on the crystal's structure and ground state.", "The gap in r²SCAN is typically 20 to 30% too narrow, by our tests."], "values": {"electronic_permittivity": 4.16, "refractive_index": 2.04, "principal_refractive_indices": [2.04, 2.04, 2.04], "birefringence": 0.0, "reflectance_below_the_gap": 0.117, "electronic_polarisability_Å3_per_formula_unit": 27.0, "electronic_permittivity_tensor": [[4.16, 0, 0], [0, 4.16, 0], [0, 0, 4.16]], "born_charges_e": [{"site": "Ba1", "mean": 2.73, "tensor": [[2.72, 0, 0], [0, 2.72, 0], [0, 0, 2.76]]}, {"site": "Ba2", "mean": 2.73, "tensor": [[2.73, 0, 0], [0, 2.73, 0], [0, 0, 2.71]]}, {"site": "Hf", "mean": 5.71, "tensor": [[5.71, 0, 0], [0, 5.71, 0], [0, 0, 5.72]]}, {"site": "Zr", "mean": 5.78, "tensor": [[5.79, 0, 0], [0, 5.79, 0], [0, 0, 5.76]]}, {"site": "O1", "mean": -2.81, "tensor": [[-1.99, 0, 0], [0, -3.62, -1.14], [0, -1.17, -2.82]]}, {"site": "O2", "mean": -2.82, "tensor": [[-3.25, 0.73, -1.04], [0.73, -2.41, 0.6], [-1.02, 0.59, -2.82]]}]}, "structure": {"cell": {"a": 5.92, "c": 7.251}, "sites": [["Ba", "1a", 0, 0, 0], ["Ba", "2d", "1/3", "2/3", 0.3336], ["Hf", "2d", "1/3", "2/3", 0.8344], ["Zr", "1b", 0, 0, 0.5], ["O", "3e", 0.5, 0, 0], ["O", "6i", 0.1674, 0.8326, 0.6676]], "relaxed_in": "r²SCAN", "starting_structure": "a calculated one from the Alexandria database"}, "ground_state": {"method": "r²SCAN", "program": "dft", "energy_above_hull_meV_per_atom": 0, "magnetic_order": "none"}, "run_times": {"this_property": ["HSE06 single point (15 atoms, 18 k-points): 11 s on 16 vCPUs (AMD EPYC).", "HSE06 DFPT permittivity and Born charges with their ground state (15 atoms, 18 k-points, further k-points of its own for the field's response): 67 s on 16 vCPUs (AMD EPYC).", "Together these used 21 vCPU-minutes."]}}